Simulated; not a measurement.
{"formula": "Li2Rh2US6", "space_group": "C2/m", "property": "magnetic ground state among collinear orders", "method": {"name": "r²SCAN", "program": "dft", "known_error": "On compounds of Ce, Yb and the actinides in our tests, it told rightly whether a magnet has a net moment or is an antiferromagnet in 29 of 41, and gave moments to 30 of 43 that have no magnetic order. Its competing phases and elements may have used any of our builds. Put on one zero, their energies agreed within 0.13 meV per atom in nine of ten, but about one magnetic run in fifty ended in another state."}, "notes": ["The moments are spins alone, and a site's is that within a sphere whose radius is about 0.4 of its atom's shortest bond.", "A label such as S1 counts that element's sites, in the structure's order.", "The values with spin–orbit coupling rest on a further run, with no atom moved and the spins started along c. All the others leave it out. A small change in an actinide's spin doesn't show that the coupling matters little.", "A partly filled 5f shell has several states in r²SCAN, and a calculation can end in one that is up to 0.1 eV per atom above the lowest, with another gap and another ranking of the magnetic orders.", "The moments on uranium are the spins alone, without the orbital moment, which opposes the spin and is usually as large or larger. The real moments on uranium, and their order, may be quite different, or they may vanish.", "r²SCAN puts the filled 5f levels of uranium too high and the empty ones too low, so the real gap may be much wider than r²SCAN's.", "The ground state's two gaps alone don't show whether spin–orbit coupling has inverted the bands."], "caution": "Some of these results are doubtful; see the notes after them.", "values": {"magnetic_order": "antiferromagnetic", "kind_of_order_is_decided_in_this_method": true, "net_moment_μB_per_formula_unit": 0.0, "site_moments_μB": {"U": [1.71, -1.71], "S1": [0.03, -0.03]}, "with_spin_orbit": {"sizes_of_spin_moments_μB": {"U": 1.57}}, "without_it_on_the_same_k_points": {"sizes_of_spin_moments_μB": {"U": 1.71}}, "list_of_orders": [{"order": "the ground state's order (spins opposed in all of the U–U pairs at 6.03 Å, half at 6.16 Å and all at 6.59 Å)", "energy_meV_per_magnetic_atom": -9.4}, {"order": "spins opposed in all of the U–U pairs at 6.03 Å, half at 6.16 Å and none at 6.59 Å", "energy_meV_per_magnetic_atom": -9.2}, {"order": "spins opposed in none of the U–U pairs at 6.03 Å, all at 6.16 Å and all at 6.59 Å", "energy_meV_per_magnetic_atom": -0.2}, {"order": "parallel spins", "energy_meV_per_magnetic_atom": 0}]}, "structure": {"cell": {"a": 6.029, "b": 10.755, "c": 6.587, "beta": 108.33}, "sites": [["Li", "4g", 0, 0.163, 0], ["Rh", "4h", 0, 0.3345, 0.5], ["U", "2c", 0, 0, 0.5], ["S", "4i", 0.2869, 0, 0.2668], ["S", "8j", 0.2427, 0.3135, 0.2727]], "relaxed_in": "r²SCAN", "starting_structure": "a calculated one from the Alexandria database"}, "ground_state": {"method": "r²SCAN", "program": "dft", "energy_above_hull_meV_per_atom": 15}, "notes_on_the_results": {"notes": ["By their coarse meshes of k-points, the list's energies can be several meV off.", "Spins are opposed in all of the U–U pairs at 6.03 Å and in half at 6.16 Å. The spins form alternating (1 1 −1) layers, 4.6 Å apart. With its spins parallel, the net moment is 2.00 μB per formula unit, which counts the spin outside the spheres too.", "This is the lowest state found from seven collinear starts. The list's distances and energies, per U, are from rougher runs with fewer k-points, on the structure relaxed from parallel spins. With the full k-points, and relaxed only where that promised a gain, this state lies 9.4 meV per U below parallel spins. Relaxing this order promised next to no gain, so its structure is the one to which the parallel start relaxed. The list leaves out further states, from +0.5 up. In the list, the state at 0 is a metal."]}}